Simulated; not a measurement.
{"film": "Ir", "face": "Ir(111)", "precursor": "IrCl(CO)3", "co_reactants": ["CH3CH2OH"], "about": "A calculated cycle of thermal atomic layer deposition (ALD), in growth on one face of the film itself, so it says nothing of nucleation on another material. Its values are calculated, and use a measurement only where they say so. The precursor and the process may never have been tried, and volatility wasn't calculated. * marks an adsorbed species, (g) a gas and (s) a solid. Formulas show which atoms are joined, and no multiple bonds.", "caveat": "In rev-vdW-DF2's tests of this slab with Cl, CO and an adatom, a finer k-mesh than the energies' moved an energy of adsorption by up to 0.02 eV (1.0%), a wider cell (where the site was the same) by 0.05 eV (2.3%), and more held layers by 0.06 eV (2.9%), where the percentages are of those energies' mean size.", "series": ["Thermal ALD on Ir(111) with CH3CH2OH, in which the metal's precursor changes", "Thermal ALD on Ir(111) from IrCl(CO)3, in which the co-reactant changes", "Thermal ALD from IrCl(CO)3 and CH3CH2OH, in which the film or its face changes"], "conditions": "IrCl(CO)3 at 10 Pa for 2 s, then CH3CH2OH at 100 Pa for 10 s, each followed by 5 s in vacuum.", "method": {"slab": "The slab was cut from the crystal at rev-vdW-DF2's lattice (a = 3.859 Å), and is 11.1 Å thick, with its lowest 67% of atoms held.", "dft": "Plane-wave PAW DFT in our DFT code. Each adsorbed fragment and each step was calculated alone on a slab about 11 to 14 Å wide. Learned potentials proposed poses and paths, and rev-vdW-DF2 gave the structures and the adsorbates' harmonic vibrations. r²SCAN+rVV10, optB88-vdW and RPBE are single points on those. optB88-vdW is close kin to rev-vdW-DF2, so their agreement shows little. RPBE has no dispersion, and can leave a molecule unbound on those structures, which acts as a false barrier to its landing, so its kinetics means little for bulky precursors.", "network": "The steps were listed by rule: the loss of each ligand, the scissions of small fragments, chosen transfers of H and of ligands, and the ways to volatile products. A step outside that list may be faster. A metal complex or silane that any of our cycles doses is taken only in the pose in which it lands, even where a step makes it on the face. Some have a form that is lower by 0.2 to about 2 eV, so such a step can be far too slow. A larger ligand breaks down only by the one or two routes that a rough search with the learned potential PET-MAD found easiest, and takes H in one order. That choice matters: for one Ru precursor, adding other cycles' carbon fragments cut the growth 7 to 600 times, and the precursor's own deposition thousands of times.", "rates": "Harmonic transition-state theory, on the adsorbates' own modes less a saddle's lowest, with those under 50 cm⁻¹ raised to that, and ideal gases with their full entropy. There's no tunnelling, and equivalent paths count once. Diffusion and a molecule's landing in its adsorbed state are assumed to have no barrier. An atom joins or leaves a solid, with no barrier, as a bare adatom. On a flat face a lone one usually lies well above the solid, so the last ligand may leave more easily at a real step or island. A metal atom can also do so with one of the face's O, as at a kink, and in a further run with one halogen. Either can give etching, which may or may not be real. Where DFT's layers of a compound film's own elements, or of Al or Zn, gather into islands, atoms also pass straight between those and the solids, which can speed etching as well as growth, though a step's values are a lone adatom's. Other atoms first have to leave theirs.", "simulation": "Our own mean-field rate equations, with 15 sites a nm² and nothing fitted to measurements, ran from the clean face for up to 100 cycles. Residues can go on building up for thousands, so even a growth that isn't marked as still changing may later fall, or stop. By-products never return, one with a metal, Si or B but no C or H leaves no faster than its vapour pressure in that functional allows (where it isn't also a reactant, and the calculated solids and 100 Pa of O2 can make it up; RPBE's is often many powers of ten above the others', and can give false etching), and the face keeps its structure. In a cycle, residues stay on top and block the face, and a solid that their chemical potentials favour is only noted. The precursor was also run by itself, on the steps that all its cycles on this face share, and once more with its metal's carbides, nitrides, oxides and phosphides free to grow and one atomic layer of the film within reach. Any carbon of its own can also become graphite, with no barrier, in a third such run, and in no other. In those three its own O, and its N except on a nitride, are crowded as its other fragments are. No other solid has a surface of its own, so the model can miss the growth of an oxide that ends a real window. The cycles ended sooner only where they repeated exactly, or were very slow to integrate. Any others are marked as still changing if their deposit varied by over 5% plus 0.005 atoms a nm² in the last 30, unless they swing. A swing's mean can depend on the time steps. Bare foreign adatoms that are under 1e-20 a site name no solid, unless the face also holds islands of them, or bare carbon chains. A gas whose solids weren't calculated is assumed to have another halide's vapour pressure: IrCl3 takes IrI3's. In rev-vdW-DF2 at 300 °C, 37 pairs of one metal's like chlorides, bromides and iodides, of which at least one was under 100 Pa, differed by a mean 0.8 powers of ten (6% of the free energy of vaporisation), and Mo's and Rh's fluorides by up to 4.", "crowding": "A fragment's binding weakens as in DFT's layers of it, or of one with the same two or more atoms other than H, and steeply beyond the densest, which a small cell can make too sharp for a large ligand. Any other, and NH3, is raised by the layer's spreading pressure times its van der Waals footprint, and if it's volatile by at most its binding. Any attraction in DFT's layers is left out, unless single atoms gather into islands. A gas with a calculated vapour pressure counts as volatile above 1e-4 Pa, a sharp switch that can itself start or stop the growth. Only this cycle's own layers lend their curves, so another cycle on this face may crowd the same fragment differently. A molecule that may lie on top of the layer takes almost no room, so one that evaporates slowly can pile up past a layer. A metal complex's saddle is raised as its reactants are, and any other by the mean of its two sides. There are no hydrogen bonds between unlike species, so NH3 and H2O are hindered too much. In 5678 of our rev-vdW-DF2 calculations of a fragment or a saddle in a layer of another, made after this rule was chosen, the mean rise was 0.52 eV, and 0.80 eV by this rule, whose mean error was 0.50 eV (77% of the rises' mean size). 40% of those layers were of O, CO, Cl or F, and 75% on pure metals. A full layer can jam, since a step's products need their whole size in it, which can give a false lack of growth. Growth can be very sensitive to those sizes: making one residue 7% smaller cut one cycle's a hundredfold, and giving fragments that differ only in H their own sizes, in place of one, moved some onsets by over 200 K, in several functionals alike. The model also assumes that H crowds only H, that bare metal atoms crowd only each other, that a co-reactant's own O, N, halogen, Si, B, Al or Zn species crowd only each other (but for O beside a halide or oxide precursor), and that all the rest crowd each other. In DFT's layers those groups do crowd each other. The assumption stands in for a real layer's defects and for reactions on top of it, so the groups' amounts can add up to more than a real face holds. One further run has a single group. Where a layer was calculated in two cells, and its lone fragment binds more strongly in the wider one than in the narrower, that gain is left out, as is any smaller repulsion."}, "checks_against_measurements": ["This model missed our pass mark against published processes (70% of each outcome right, and temperatures within 50 K, better than guessing their median and 75% in order). So did an earlier version, whose cases guided its changes. It ran at its own doses, on flat faces, and is fitted to no case, but wasn't built blind to any. Growth counted, self-limited or not, at any temperature that the paper tried, unless one foreign solid stayed favoured. The figures are rev-vdW-DF2's. Its new cases are too few for a pass. Of 6 processes that grew the metal, it grew it in 3, but all of those are just old cases with one more dose. In 6 that grew an oxide or a nitride, it grew no metal, but nothing else either. For 7 precursors, its temperatures of decomposition were a mean 219 K from the published ones (42% of the absolute temperature; +162 K with its sign), or 120 K (23%; +40 K) if their carbon can become graphite, against 85 K for guessing their median. Many of the published ones are only upper bounds, and one is disputed. On the old cases, which are no test of the changes, it grew the metal in 19 of the 24 that did (RPBE in 4, and rev-vdW-DF2 in 2 if every adsorbate crowds every other), and wrongly in 3 of the 11 that didn't. It was off by 78 K (16%; +58 K) in 18 lowest reported temperatures of growth, against 47 K for guessing, and by 267 K (50%; +255 K) in 8 of decomposition, or 126 K (24%; +37 K) with graphite, against 86 K. Temperatures outside 50 to 650 °C count as those ends, and without graphite 9 of the 15 precursors didn't decompose below 650 °C. Most of the processes that grew the metal burn the ligands of Ru, Rh or Ir, and none confirms the model's growth from a chloride, or of a silicide or an aluminide.", "Against the tabulated enthalpies of 26 whole reactions of 12 precursors (halides, carbonyls and RuO₄), for each molecule of precursor, the mean absolute error was 1.57 eV (47% of the mean size) in rev-vdW-DF2, 1.59 (47%) in r²SCAN+rVV10, 1.94 (57%) in optB88-vdW and 1.76 (52%) in RPBE. Every one was too far uphill in every method, so the methods' spread doesn't show this error. VASP repeated three of them in all but RPBE, and was a further 0.05 to 0.36 eV uphill (2% to 13% of the error). In rev-vdW-DF2, 93 differences between them of over 0.3 eV (5.1 on average) were 15% off, and 95% had the right sign. So rev-vdW-DF2 missed our pass mark (0.5 eV and 15%). For 3 that burn two precursors' ligands, the mean absolute error was 5.53 eV (8.9% of the mean size) in rev-vdW-DF2, 4.46 (7.1%) in r²SCAN+rVV10, 5.67 (9.1%) in optB88-vdW and 4.88 (7.8%) in RPBE. So rev-vdW-DF2 missed our pass mark (the same).", "Against 15 barriers of small molecules on Ru, Rh, Ir and NiAl, derived from measurements (three are those of functionals that match molecular beams, one of them RPBE), the mean absolute error was 0.41 eV (46% of the mean size) in rev-vdW-DF2, 0.50 (55%) in r²SCAN+rVV10, 0.35 (39%) in optB88-vdW and 0.16 (18%) in RPBE. On average rev-vdW-DF2 put the 7 from the gas 0.56 eV (77%) too low, the 5 splittings on the surface 0.29 eV (31%) too low and the 3 recombinations 0.28 eV (22%) too high. In rev-vdW-DF2, 29 differences between them of over 0.2 eV (0.87 on average) were 58% off, and 86% had the right sign. So rev-vdW-DF2 missed our pass mark (0.2 eV and 25%, with differences under 50% off and 85% right in sign). RPBE met it. Trends between faces are barely tested. No measured case had a halogen, a precursor or a large ligand, or was on Mo or a silicide.", "Against 9 binding energies of H, O and small molecules on Ru, Rh and Ir, derived from measurements, the mean absolute error was 0.33 eV (29% of the mean size) in rev-vdW-DF2, 0.49 (43%) in r²SCAN+rVV10, 0.33 (29%) in optB88-vdW and 0.29 (25%) in RPBE. In rev-vdW-DF2, all of them were too strong. RPBE's error is mostly that of NH₃ and two alkanes, which it binds too weakly or not at all. In rev-vdW-DF2, 7 differences between them of over 0.2 eV (0.61 on average) were 25% off, and 100% had the right sign. So rev-vdW-DF2 missed our pass mark (0.2 eV and 25%, with differences under 50% off and 85% right in sign). Trends between faces are barely tested. No measured case had a halogen, a precursor or a large ligand, or was on Mo or a compound."], "this_network": {"fragments": 59, "steps": {"with a saddle": 87, "with an estimated top": 2, "dropped, since a fragment of theirs falls apart by itself": 1}, "layers": 11}, "how_steps_are_given": "Each functional's list is the reaction energy and the barrier (electronic, in eV), and log10 of the rate constant per second at 200, 300 and 400 °C. All are for the bare face, and count from reactants that lie apart, so crowding changes them. A rate is the constant times each reactant's coverage, and a landing's is for one site at its dose's pressure. The bonds and the prefactor are rev-vdW-DF2's, and the prefactor goes with the electronic barrier at 300 °C. The lists of fastest steps rank only scissions, chosen transfers and desorption, and not additions or most other reverse steps, which may be faster.", "cycle": {"simulation": "rev-vdW-DF2's at 200 °C", "outcome": "unlimited growth", "its last cycle's balance for each Ir atom, to two figures, without traces but with side reactions, which an endless supply of gas can make huge": "IrCl(CO)3(g) → Ir(s) + 0.5 Cl2(g) + 3 CO(g)", "doubt": "For its gases to leave at 200 °C, the model's crowding has to weaken their binding: Cl2's by at least 2.0 eV. On a real face they may stay, or react in another way.", "route": "One closed route along that cycle's net flows, for one unit of Ir. Others run beside it, so its net reaction needn't be the balance. On balance this route takes up no CH3CH2OH.", "net": {"reaction": "IrCl(CO)3(g) → Ir(s) + 1/2 Cl2(g) + 3 CO(g)", "electronic energy, and free energy at 200, 300 and 400 °C with each gas at 1 bar, in eV": {"rev-vdW-DF2": [2.79, 1.04, 0.71, 0.38], "r²SCAN+rVV10": [2.98, 1.23, 0.9, 0.57], "optB88-vdW": [2.81, 1.06, 0.72, 0.4], "RPBE": [2.94, 1.19, 0.85, 0.53]}, "agreement": "The functionals agree on the sign at 300 °C, where they differ by up to 0.19 eV, or 24% of its mean size.", "by_other_methods": {"about": "Enthalpy at 298 K, partly from measurement. The gases and the solid's free atoms are in each method, in Gaussians, with rev-vdW-DF2's vibrations. The atoms condense by their elements' measured enthalpies of sublimation (CRC Handbook, 2000), and a compound forms from its elements in rev-vdW-DF2. It has no spin–orbit coupling, whose lowering of a heavy atom would put deposition further downhill. No rate or simulation uses it. Against the tabulated enthalpies of 12 reductions of gaseous halides and oxides by H₂, the mean absolute error was 0.46 eV (20% of the mean size) in ωB97M-V, 0.55 (23%) in ωB97M(2) and 0.35 (15%) in CCSD(T). So ωB97M-V missed our pass mark (0.5 eV and 15%). On the 26 reactions by which the slabs' methods were checked, the mean absolute error was 0.72 eV (21% of the mean size) in ωB97M-V, 0.85 (25%) in ωB97M(2) and 0.32 (9.4%) in CCSD(T). On the 3 that burn ligands, the mean absolute error was 1.68 eV (2.7% of the mean size) in ωB97M-V, 1.68 (2.7%) in ωB97M(2) and 0.32 (2.1%) in CCSD(T) (on the 1 that gave a value). No scored case had Rh or Ir.", "enthalpy_at_25_°C_eV": {"CCSD(T)": 2.27, "ωB97M-V": 2.01, "ωB97M(2)": 2.8}}}, "doses": [{"dose": "IrCl(CO)3", "sum": "IrCl(CO)3(g) → Ir(s) + 1/2 Cl2(g) + 3 CO(g)", "steps": [{"step": "IrCl(CO)3(g) → IrCl(CO)3*", "rev-vdW-DF2": [-3.33, 0.0, 3.7, 3.6, 3.6], "r²SCAN+rVV10": [-3.95, 0.0, 3.7, 3.6, 3.6], "optB88-vdW": [-3.24, 0.0, 3.7, 3.6, 3.6], "RPBE": [-1.56, 0.0, 3.7, 3.6, 3.6]}, {"step": "IrCl(CO)3* → IrCl(CO)2* + CO*, with no saddle by assumption", "note": "Many starts of IrCl(CO)3* fell apart as they relaxed on the learned potential PET-MAD, so the simulation lets it split and rejoin with no saddle, beside any path that has one. DFT didn't test that.", "reaction_energy_eV": {"rev-vdW-DF2": -0.59, "r²SCAN+rVV10": -0.6, "optB88-vdW": -0.61, "RPBE": -0.77}}, {"step": "IrCl(CO)2* → IrCl(CO)* + CO*", "rev-vdW-DF2": [-0.39, 0.41, 8.8, 9.6, 10.1], "r²SCAN+rVV10": [-0.48, 0.4, 9.0, 9.7, 10.2], "optB88-vdW": [-0.37, 0.41, 8.9, 9.6, 10.2], "RPBE": [-0.35, 0.41, 8.9, 9.6, 10.2], "bonds_at_the_saddle": "Ir–C 3.17 Å", "log10_prefactor": 13.2}, {"step": "IrCl(CO)* → IrCl* + CO*", "rev-vdW-DF2": [-0.28, 0.41, 9.0, 9.8, 10.3], "r²SCAN+rVV10": [-0.27, 0.46, 8.5, 9.4, 10.0], "optB88-vdW": [-0.31, 0.37, 9.4, 10.1, 10.6], "RPBE": [-0.58, 0.18, 11.5, 11.8, 12.0], "bonds_at_the_saddle": "Ir–C 2.63 Å", "log10_prefactor": 13.4}, {"step": "IrCl* → Ir* + Cl*", "rev-vdW-DF2": [0.87, 1.1, 0.7, 2.8, 4.2], "r²SCAN+rVV10": [0.85, 1.14, 0.4, 2.5, 4.0], "optB88-vdW": [0.91, 1.09, 0.9, 2.9, 4.3], "RPBE": [1.25, 1.41, -2.5, 0.1, 2.0], "bonds_at_the_saddle": "Ir–Cl 3.48 Å", "log10_prefactor": 12.5}, {"step": "CO* → CO(g)", "times": "3", "rev-vdW-DF2": [2.18, 2.18, -6.5, -2.7, 0.0], "r²SCAN+rVV10": [2.43, 2.43, -9.2, -4.8, -1.8], "optB88-vdW": [2.13, 2.13, -6.0, -2.3, 0.4], "RPBE": [1.8, 1.8, -2.5, 0.7, 2.9], "log10_prefactor": 16.5}, {"step": "2 Cl* → Cl2(g)", "times": "1/2", "note": "No minimum was found for Cl2*, whose pieces stand for it.", "rev-vdW-DF2": [3.61, 3.61, -22.0, -15.5, -10.9], "r²SCAN+rVV10": [4.18, 4.18, -28.1, -20.5, -15.2], "optB88-vdW": [3.5, 3.5, -20.9, -14.6, -10.1], "RPBE": [2.54, 2.54, -10.6, -6.1, -2.9], "log10_prefactor": 16.2}, {"step": "Ir* → Ir(s)", "reaction_energy_eV": {"rev-vdW-DF2": -1.83, "r²SCAN+rVV10": -1.93, "optB88-vdW": -1.73, "RPBE": -1.72}}]}]}, "competing_reactions": {"fastest_steps_of_each_reactant_and_ligand": {"IrCl(CO)3*": [{"step": "IrCl(CO)3* → IrCl(CO)2* + CO*", "rev-vdW-DF2": [-0.59, 0.02, 12.4, 12.5, 12.5], "r²SCAN+rVV10": [-0.6, 0.02, 12.4, 12.4, 12.5], "optB88-vdW": [-0.61, 0.03, 12.4, 12.4, 12.4], "RPBE": [-0.77, 0.02, 12.4, 12.5, 12.5], "bonds_at_the_saddle": "Ir–C 2.74 Å", "log10_prefactor": 12.7}, {"step": "IrCl(CO)3* → Ir(CO)3* + Cl*", "rev-vdW-DF2": [-0.18, 0.13, 11.3, 11.5, 11.7], "r²SCAN+rVV10": [-0.14, 0.19, 10.6, 11.0, 11.2], "optB88-vdW": [-0.15, 0.15, 11.1, 11.3, 11.5], "RPBE": [-0.35, 0.11, 11.5, 11.7, 11.8], "bonds_at_the_saddle": "Ir–Cl 2.79 Å", "log10_prefactor": 12.7}, {"step": "IrCl(CO)3* + H* → Ir(CO)3* + HCl*", "rev-vdW-DF2": [1.0, 1.1, 2.3, 4.2, 5.6], "r²SCAN+rVV10": [1.22, 1.29, 0.2, 2.6, 4.2], "optB88-vdW": [0.96, 1.11, 2.1, 4.1, 5.6], "RPBE": [0.6, 0.95, 3.9, 5.6, 6.8], "bonds_at_the_saddle": "Ir–Cl 3.61 Å, Cl–H 1.36 Å", "log10_prefactor": 13.9}, {"step": "IrCl(CO)3* → IrCl(CO)3(g)", "rev-vdW-DF2": [3.33, 3.33, -16.6, -10.5, -6.3], "r²SCAN+rVV10": [3.95, 3.95, -23.2, -16.0, -11.0], "optB88-vdW": [3.24, 3.24, -15.6, -9.7, -5.6], "RPBE": [1.56, 1.56, 2.3, 5.0, 6.9], "log10_prefactor": 18.7}], "CH3CH2OH*": [{"step": "CH3CH2OH* → CH3CH2OH(g)", "rev-vdW-DF2": [0.79, 0.79, 8.8, 10.1, 11.0], "r²SCAN+rVV10": [1.0, 1.0, 6.5, 8.3, 9.4], "optB88-vdW": [0.83, 0.83, 8.4, 9.8, 10.7], "RPBE": [-0.04, 0.0, 13.0, 13.1, 13.1], "log10_prefactor": 17.0}, {"step": "CH3CH2OH* → CH3CHOH* + H*", "rev-vdW-DF2": [-0.24, 0.66, 7.6, 8.6, 9.4], "r²SCAN+rVV10": [-0.35, 0.7, 7.2, 8.3, 9.1], "optB88-vdW": [-0.18, 0.75, 6.7, 7.9, 8.7], "RPBE": [0.0, 0.69, 7.4, 8.5, 9.2], "bonds_at_the_saddle": "C–H 1.60 Å", "log10_prefactor": 14.5}, {"step": "CH3CH2OH* → CH3CH2O* + H*", "rev-vdW-DF2": [0.1, 0.71, 7.0, 7.9, 8.6], "r²SCAN+rVV10": [0.02, 0.77, 6.2, 7.3, 8.1], "optB88-vdW": [0.11, 0.75, 6.5, 7.6, 8.3], "RPBE": [0.3, 0.74, 6.6, 7.6, 8.4], "bonds_at_the_saddle": "O–H 1.45 Å", "log10_prefactor": 14.1}], "CO*": [{"step": "CO* → CO(g)", "values": "as above"}, {"step": "CO* → C* + O*", "rev-vdW-DF2": [1.25, 3.12, -20.5, -14.8, -10.8], "r²SCAN+rVV10": [1.18, 3.24, -21.8, -15.9, -11.8], "optB88-vdW": [1.36, 3.23, -21.7, -15.8, -11.7], "RPBE": [1.66, 3.49, -24.5, -18.1, -13.6], "bonds_at_the_saddle": "C–O 1.82 Å", "log10_prefactor": 12.6}]}, "the_precursor_alone": {"about": "One dose and purge of the precursor on the clean face at 400 °C, in rev-vdW-DF2's simulation.", "gases_given_off_less_taken_up_per_nm2": {"CO(g)": 6700, "IrCl(CO)3(g)": -2200, "Cl2(g)": 1100, "Cl(g)": 0.019}, "left_on_each_nm2": {"Cl*": 7.8}, "doubt": "For its gases to leave at 400 °C, the model's crowding has to weaken their binding: Cl2's by at least 1.3 eV. On a real face they may stay, or react in another way.", "one_of_its_routes": "IrCl(CO)3(g) → Ir(s) + 1/2 Cl2(g) + 3 CO(g)", "steps": [{"step": "IrCl(CO)3(g) → IrCl(CO)3*", "values": "as above"}, {"step": "IrCl(CO)3* → IrCl(CO)2* + CO*, with no saddle by assumption", "values": "as above"}, {"step": "IrCl(CO)2* → IrCl(CO)* + CO*", "values": "as above"}, {"step": "IrCl(CO)* → IrCl* + CO*", "values": "as above"}, {"step": "IrCl* → Ir* + Cl*", "values": "as above"}, {"step": "CO* → CO(g)", "times": "3", "values": "as above"}, {"step": "2 Cl* → Cl2(g)", "times": "1/2", "values": "as above"}, {"step": "Ir* → Ir(s)", "values": "as above"}]}, "by_thermodynamics": {"about": "Each reactant's most favourable overall reaction by itself or with the film, whatever its rate, among the calculated solids and this network's gases, by rev-vdW-DF2's free energy at 300 °C.", "IrCl(CO)3": {"reaction": "IrCl(CO)3(g) → Ir(s) + 3/2 C(s) + 3/2 CO2(g) + 1/2 Cl2(g)", "electronic energy, and free energy at 200, 300 and 400 °C with each gas at 1 bar, in eV": {"rev-vdW-DF2": [-1.01, -1.26, -1.31, -1.36], "r²SCAN+rVV10": [-1.0, -1.25, -1.3, -1.35], "optB88-vdW": [-0.83, -1.08, -1.13, -1.18], "RPBE": [-0.26, -0.51, -0.56, -0.61]}, "agreement": "The functionals agree on the sign at 300 °C, where they differ by up to 0.75 eV, or 70% of its mean size."}, "CH3CH2OH": {"reaction": "CH3CH2OH(g) → 1/2 CO2(g) + 3/2 CH4(g)", "electronic energy, and free energy at 200, 300 and 400 °C with each gas at 1 bar, in eV": {"rev-vdW-DF2": [-0.68, -1.36, -1.48, -1.6], "r²SCAN+rVV10": [-0.68, -1.36, -1.48, -1.6], "optB88-vdW": [-0.71, -1.4, -1.52, -1.63], "RPBE": [-0.92, -1.61, -1.72, -1.84]}, "agreement": "The functionals agree on the sign at 300 °C, where they differ by up to 0.24 eV, or 15% of its mean size."}}, "decomposition_in_the_gas": {"method": "Single points in Gaussian bases in our DFT code, on PBE0-D3(BJ) structures, for the single steps that a search with the learned potential OrbMol-v2 found likeliest. Saddles have transition-state theory's rates, and bonds that break without one a ceiling, from rejoining at every collision. The rates are for 10 Pa of the vapour in 100 Pa of N2, and are forward ones alone, so less is lost where the products rejoin. Surfaces, chains and routes of several steps aren't counted, and can be far faster. Against 5 measured rates of silanes' and aluminium alkyls' eliminations at high pressure, the rates were off by a mean factor of 18.1 in ωB97M-V, 19.8 in PBE0-D3(BJ) and 86.0 in r²SCAN-D4. As free-energy barriers, in ωB97M-V, 8 differences between them of over 0.2 eV (0.68 on average) were 29% off, and 100% had the right sign. So ωB97M-V missed our pass mark (tenfold, with differences under 50% off and 85% right in sign). No transition metal's rate was checked, nor the slowing at low pressure. These rates aren't in the simulation.", "IrCl(CO)3": {"fastest_at_400_°C": "IrCl(CO)3 → IrCl(CO)2 + CO", "log10 of a ceiling on the calculated channels' forward rate per second at 200, 300 and 400 °C": {"ωB97M-V": [0.7, 2.7, 3.9], "PBE0-D3(BJ)": [-0.1, 2.1, 3.5], "r²SCAN-D4": [0.0, 2.2, 3.6], "ωB97M(2)": [0.2, 2.4, 3.7], "CCSD(T)": [1.0, 2.9, 4.1]}}, "CH3CH2OH": {"fastest_at_400_°C": "CH3CH2OH → C2H4 + H2O", "log10 of the calculated channels' forward rate per second at 200, 300 and 400 °C": {"ωB97M-V": [-16.4, -11.2, -7.5], "PBE0-D3(BJ)": [-16.1, -10.9, -7.2], "r²SCAN-D4": [-14.7, -9.7, -6.2], "ωB97M(2)": [-16.9, -11.6, -7.8], "CCSD(T)": [-17.1, -11.8, -7.9]}}}}, "simulated_growth": {"about": "Simulated every 25 °C. Growth is the metal's atoms a nm² in the last cycle, and counts from 0.15. It's unlimited, as in chemical vapour deposition, if it's over 30 or if a dose of the precursor by itself still deposits over a quarter as much after 200 to 1,900 s of it, on the shared steps, which lack any traps or routes that this cycle's add. That deposit may then still be changing, by tenfold or more. What one reactant deposits otherwise is named at about that share, and etching is a net loss of the metal. Such rates assume an endless supply of gas. Self-limited growth needn't be saturated, since the cycle may clear the residues that stop a reactant by itself. A window is where growth is self-limited, the metal's share of the deposit is within 9 at.% of the film's, the precursor doesn't go on depositing with its residues, and no foreign solid is named. One is named only if it's favoured at the end of every dose (in unlimited growth, of the precursor's), among the elements and the incomplete set of compounds, nearly all binary, that were calculated. The face also has to hold over one atom a nm² of each of its foreign elements, even if only in whole ligands, so a solid may be favoured within a window too. Of several, the one that gains most for each of its atoms is named, though another may be more stable. All four functionals put every checked deposition from a halide, a carbonyl or RuO4 too far uphill, by about half of its enthalpy's mean size, so a lack of growth, or etching, may be false even where they agree.", "doubt": "The precursor's carbon has no sink in the model's main runs, so any that stays shuts the face, and limits the growth by assumption. A lack of deposition by the precursor alone, or a window's upper end, is therefore no sign that it's stable. In the other limit, if its carbon can also become graphite with no barrier, which may be too easy, the precursor alone first goes on depositing at 200 °C in rev-vdW-DF2. Only bare C atoms and chains become graphite, so any other fragments can jam the face, and delay that by over 100 K. IrCl3 (which is assumed to be as volatile as IrI3) leaves as fast as its vapour pressure in the model allows at 525 to 625 °C in rev-vdW-DF2; 575 to 650 °C in r²SCAN+rVV10; 550 to 650 °C in optB88-vdW. That rate is an upper bound, and the pressure can be several powers of ten off, so any etching, onset or end of growth there is unsure. At 200 to 250 °C in rev-vdW-DF2; 250 to 300 °C in r²SCAN+rVV10; 200 to 250 °C in optB88-vdW the face grows under a layer of IrCl3*, whose volatility is assumed and whose size is rough, so that growth may be false.", "rev-vdW-DF2": {"outcomes": {"50 to 75 °C": "no growth of Ir, with solid C favoured", "100 to 175 °C": "no growth of Ir", "200 to 275 °C": "unlimited growth", "300 to 650 °C": "unlimited growth, with solid C favoured"}, "°C": [100, 150, 200, 250, 300, 350, 400], "Ir in a cycle": [0, 0.0097, 0.26, 4.1, 35, 260, 1600], "Ir from the precursor alone, with no sink for its carbon": [0.019, 0, 0.16, 3.2, 39, 340, 2200], "Ir from the precursor alone, if its residues can form solids, and its carbon graphite, with no barrier": [0.019, 0, 0.16, 3.2, 39, 340, 2200], "still_changing_in_the_last_cycle": "100 °C", "earlier_cycles_that_did_grow_where_the_last_doesn't,_if_ten_or_more": {"100 °C": 18}, "C left in broken ligands by its first dose": [0, 0, 0, 0, 0, 0, 0], "at_175_°C_where_the_cycles_give_no_growth": {"left_on_each_nm2": {"IrCl3*": 3.4, "Cl*": 0.1}, "most_limiting_step": "IrCl* → Ir* + Cl*, in the dose and purge of CH3CH2OH. Its barrier on the bare face is 1.10 eV. Made ten times faster both ways, it raises the growth a few cycles later from 0.052 to 0.13, the most of 8 tried that pile up no residue. Over the last 20 of 200 more cycles the mean growth is 0.13 with that haste, and 0.052 without. It makes a bare adatom, which real growth may not need."}}, "r²SCAN+rVV10": {"outcomes": {"50 °C": "no growth of Ir", "75 to 100 °C": "no growth of Ir, with solid C favoured", "125 to 225 °C": "no growth of Ir", "250 to 325 °C": "unlimited growth", "350 to 650 °C": "unlimited growth, with solid C favoured"}, "°C": [100, 150, 200, 250, 300, 350, 400], "Ir in a cycle": [0.017, 0, 0.014, 0.26, 3.3, 23, 160], "Ir from the precursor alone, with no sink for its carbon": [0.021, 0, 0.0072, 0.16, 2.5, 26, 190], "Ir from the precursor alone, if its residues can form solids, and its carbon graphite, with no barrier": [0.021, 0, 0.0072, 0.16, 2.5, 26, 190], "C left in broken ligands by its first dose": [0, 0, 0, 0, 0, 0, 0], "at_225_°C_where_the_cycles_give_no_growth": {"left_on_each_nm2": {"IrCl3*": 3.4, "Cl*": 0.11}, "most_limiting_step": "IrCl* → Ir* + Cl*, in the dose and purge of IrCl(CO)3. Its barrier on the bare face is 1.14 eV. Made ten times faster both ways, it raises the growth a few cycles later from 0.061 to 0.16, the most of 8 tried that pile up no residue. Over the last 20 of 200 more cycles the mean growth is 0.16 with that haste, and 0.061 without. It makes a bare adatom, which real growth may not need."}}, "optB88-vdW": {"outcomes": {"50 to 175 °C": "no growth of Ir", "200 to 275 °C": "unlimited growth", "300 to 650 °C": "unlimited growth, with solid C favoured"}, "°C": [100, 150, 200, 250, 300, 350, 400], "Ir in a cycle": [0, 0.0087, 0.24, 3.7, 32, 240, 1500], "Ir from the precursor alone, with no sink for its carbon": [0.029, 0, 0.14, 2.8, 34, 300, 2000], "Ir from the precursor alone, if its residues can form solids, and its carbon graphite, with no barrier": [0.029, 0, 0.14, 2.8, 34, 300, 2000], "earlier_cycles_that_did_grow_where_the_last_doesn't,_if_ten_or_more": {"100 °C": 19}, "C left in broken ligands by its first dose": [0, 0, 0, 0, 0, 0, 0], "at_175_°C_where_the_cycles_give_no_growth": {"left_on_each_nm2": {"IrCl3*": 3.4, "Cl*": 0.099}, "most_limiting_step": "IrCl* → Ir* + Cl*, in the dose and purge of CH3CH2OH. Its barrier on the bare face is 1.09 eV. Made ten times faster both ways, it raises the growth a few cycles later from 0.048 to 0.12, the most of 8 tried that pile up no residue. Over the last 20 of 200 more cycles the mean growth is 0.12 with that haste, and 0.048 without. It makes a bare adatom, which real growth may not need."}}, "RPBE": {"outcomes": {"50 to 175 °C": "no growth of Ir", "200 to 450 °C": "unlimited growth", "475 to 650 °C": "unlimited growth, with solid C favoured"}, "°C": [100, 150, 200, 250, 300, 350, 400], "Ir in a cycle": [0, 0.0068, 0.39, 5.2, 19, 120, 660], "Ir from the precursor alone, with no sink for its carbon": [0, 0, 0.13, 2.8, 19, 120, 700], "Ir from the precursor alone, if its residues can form solids, and its carbon graphite, with no barrier": [0, 0, 0.13, 2.8, 19, 120, 700], "still_changing_in_the_last_cycle": "450 to 650 °C", "C left in broken ligands by its first dose": [0, 0, 0, 0, 0, 0, 0], "at_175_°C_where_the_cycles_give_no_growth": {"left_on_each_nm2": {"IrCl*": 5.4, "IrCl2*": 0.065}, "most_limiting_step": "IrCl* → Ir* + Cl*, in the dose and purge of CH3CH2OH. Its barrier on the bare face is 1.41 eV. Made ten times faster both ways, it raises the growth a few cycles later from 0.057 to 0.5, the most of 7 tried that pile up no residue. Over the last 20 of 200 more cycles the mean growth is 0.5 with that haste, and 0.057 without. It makes a bare adatom, which real growth may not need."}}, "rev-vdW-DF2, if every adsorbate crowds every other": {"50 to 175 °C": "no growth of Ir", "200 to 300 °C": "unlimited growth", "325 to 650 °C": "unlimited growth, with solid C favoured"}, "rev-vdW-DF2, if a metal atom can join or leave the film with one halogen, as at a kink": {"50 to 75 °C": "no growth of Ir", "100 to 225 °C": "unlimited growth", "250 to 650 °C": "unlimited growth, with solid C favoured"}}, "one_simulated_cycle": {"about": "Cycle 92 of rev-vdW-DF2's simulation at 200 °C, on each nm². Only the largest amounts are given.", "doses": [{"dose": "IrCl(CO)3", "gases_given_off_less_taken_up": {"CO(g)": 0.77, "IrCl(CO)3(g)": -0.26, "Cl2(g)": 0.098}, "left_after_its_purge": {"IrCl3*": 3.3, "Cl*": 0.18}}, {"dose": "CH3CH2OH", "gases_given_off_less_taken_up": {"Cl2(g)": 0.029}, "left_after_its_purge": {"IrCl3*": 3.2, "Cl*": 0.42}}]}, "simulated_window_up_to_400_°C": {"rev-vdW-DF2": "none", "r²SCAN+rVV10": "none", "optB88-vdW": "none", "RPBE": "none", "agreement": "No functional has one.", "rev-vdW-DF2, if every adsorbate crowds every other": "none", "rev-vdW-DF2, if a metal atom can join or leave the film with one halogen, as at a kink": "none"}}